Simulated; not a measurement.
{"formula": "LaCu4Zn", "space_group": "F-43m", "property": "optical response and colour of a metal", "method": {"name": "r²SCAN", "program": "dft", "known_error": "In our tests on 21 metals, its reflectance near 633 nm missed the measured one by 4 percentage points in the median, but by 19 to 28 in copper, TiN and AuAl₂, and in an earlier test by 38 in VN."}, "notes": ["The spectrum is that of independent particles, without local fields or spin–orbit coupling. The free electrons' damping isn't calculated, but taken as 0.1 eV. The transitions between bands are smeared by 0.1 eV, and their lifetimes, which would smooth peaks and dips, are left out.", "A reflectance is a flat surface's at normal incidence, and the colour is that of its mirror reflection in daylight. They and ε are means over polarisations. The film is free-standing and has that mean ε, and the sunlight is AM1.5G. The sphere is far smaller than the wavelength, and a value for a range is a mean over photon energy. The dip is the lowest clear local minimum from 390 to 750 nm, and its place is only rough.", "r²SCAN puts the filled d bands of Cu too high, so any transitions from them begin too low, in a true metal by some tenths of an eV. r²SCAN misplaces the f levels of La, so the transitions from or to them are unreliable.", "The lowest plasmon is taken as the first energy at which ε₁ rises through zero with an ε₂ under 2, or under 5 if that zero is sharp. The strongest peak of energy loss can lie far higher. Over 8 eV ε₁ often grazes zero, so the plasmon can be many eV wide, and another zero could have counted. Its energy hasn't been tested against measurement."], "values": {"unscreened_plasma_energy_of_free_electrons_eV": 4.22, "lowest_plasmon_eV": 11.97, "interband_onset_eV": null, "reflectance_percent": {"450 nm": 55, "550 nm": 62, "633 nm": 61, "650 nm": 61}, "permittivity_at_633_nm": {"ε1": -3.1, "ε2": 28}, "dip_in_reflectance": {"wavelength_nm": 430, "reflectance_percent": 53}, "interband_ε2": {"0.5 eV": 33, "0.75 eV": 36, "1 eV": 33, "1.25 eV": 33, "1.5 eV": 27, "2 eV": 28, "3 eV": 14, "5 eV": 8.2}, "plasmonic_quality_−ε1/ε2_at_633_nm": 0.11, "colour_CIELAB": {"L*": 83, "a*": -2, "b*": 6, "C*": 6}, "sunlight_absorbed_by_an_opaque_piece_percent": 40, "daylight_through_a_10_nm_film_percent": 19, "absorption_of_a_small_sphere_in_water_um2_per_um3": {"400 to 700 nm": 15, "700 to 1350 nm": 4.3}, "mean_interband_ε2_from_800_to_2500_nm": 33}, "structure": {"cell": {"a": 7.214}, "sites": [["La", "4a", 0, 0, 0], ["Cu", "16e", 0.6225, 0.6225, 0.6225], ["Zn", "4c", 0.25, 0.25, 0.25]], "relaxed_in": "r²SCAN", "starting_structure": "a calculated one from the Alexandria database"}, "ground_state": {"method": "r²SCAN", "program": "dft", "energy_above_hull_meV_per_atom": 47, "magnetic_order": "none"}, "notes_on_the_results": {"notes": ["The mean ε₁ first rises through zero at 0.78 eV, but with an ε₂ of 39 that is too damped to count as a plasmon. The lowest zero that is sharp, or has little loss, is the plasmon at 11.97 eV.", "Up to 8 eV, the mean ε₂ of the transitions between bands has a local peak of 37 at 0.7 eV. It is already over 1 at 0.3 eV, the lowest energy that is looked at, so no onset is given. A clear window, in which it stays under 1 just above the plasmon, is looked for only where the plasmon lies under 5 eV.", "The absorption of a small sphere of it in water has no strong, clear peak between 0.5 and 5 eV, but rises to 59 μm² per μm³ by 5 eV. The sphere's plasmon needs ε₁ near −3.5 and a small ε₂."]}, "run_times": {"this_property": ["r²SCAN single point with independent-particle optics (6 atoms, 9×9×9 k-mesh, 91 bands, k·p interpolation between the k-points): 39 s on 4 vCPUs (AMD EPYC)."]}}